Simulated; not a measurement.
{"material": "amorphous SiO₂/largely crystalline HfO₂ with an oxide layer of Mo, at 3.6×10¹⁴ cations/cm²", "family": "thinner and thicker dipole layers between amorphous silica and largely crystalline hafnia", "design": {"dopant": "Mo", "codopant": null, "share": 50, "cations": 4}, "added_cations_1e14_per_cm2": {"Mo": 3.63}, "method": "Learned potentials made this structure. NEP89 quenched the two films, and PET-MAD relaxed them, and then, with every mass set to 25 u, melted the middle of the stack at 5000 K, held it at 3200 K for 4.5 ps, cooled it to 1400 K in 9 ps and then to 100 K, and relaxed it. r²SCAN at 500 eV (PAW, Γ point, dipole correction) then relaxed it for up to 12 steps, towards 0.12 eV/Å. Atoms tagged 0 stayed where the potentials put them, and those tagged 2 moved as one body. The undoped stacks' and crystalline oxides' values were calculated beforehand in the DFT code, with the same PAW files. A threshold shift is the vacuum step of a blank, which is the same stack with a layer of HfO₂, less this stack's. The blank's layer has as many cations as this one. What HSE06 adds to the blank is taken from a blank with eight. No cell was tested for whether bonds still join the silica to the hafnia.", "check_against_measurements": "At this dose the method failed its check. With La, Al and Y, mean shifts from the blank were 0.165 V off, where predicting no shift gives 0.166, though the three came out in the measured order. From the stack with no layer, which wasn't the check's zero, they were 0.05 V off. The measured values were interpolated or scaled from other doses, and the other elements and quantities are unchecked at this one. No measured shift was compared for Mo.", "limits": "There is no silicon channel, gate metal or fixed charge, and the layer was put at the interface by hand. The potentials have no explicit long-range electrostatics. PET-MAD's energies favour large dipoles more than r²SCAN's do, so it probably exaggerates differences between layers. The slab's free faces can set its gap. The melt's height is fixed by an assumed volume for each oxide, which the added thickness mostly repeats.", "note": "This is one small glass. Its step scatters from glass to glass by 0.6 to 1.2 V, depending on the layer, so only the mean of many is a prediction. A state's shares are as the DFT code divides it among the atoms, and another division would give other shares.", "zero_of_the_shifts": "The blank only adds HfO₂ to HfO₂, which should shift nothing, yet its vacuum step lies 0.21 ± 0.05 V from that of the stack with no layer, for an unknown cause. So the zero of these shifts is unsure by about that much, and those from the blank were mostly more negative than the measured ones. This layer's mean shift is negative from the blank and positive from the stack with no layer, so the calculation doesn't show which way it moves a threshold.", "r2SCAN": {"vacuum_step_hafnia_less_silica_eV": -0.019, "slab_gap_eV": 1.44, "highest_filled_state_shares": {"O": 0.95, "Si": 0.0, "Hf": 0.05, "Mo": 0.0}, "lowest_empty_state_shares": {"O": 0.37, "Si": 0.02, "Hf": 0.01, "Mo": 0.61}, "threshold_shift_V": -1.392, "largest_force_left_eV_per_angstrom": 0.08, "dopants": {"Mo": {"effective_coordination_number": 4.37, "oxygen_bond_angstrom": 1.811, "share_of_its_oxygens_on_Si": 0.33, "share_of_its_oxygens_on_Hf": 0.56}}, "Si_O_Si_bridges": 42, "oxygens_on_one_Si": 12, "O_O_bonds": 0}, "structure_from_the_learned_potentials": {"cell_angstrom": [10.5, 10.5, 29.0], "elements": "O Si O Si O O Si Si O Si O Si O O O O Si O O O O Si Si O O O Si O O O O O Si O O O O Si O O O O Si O O Si Si Si O O O Si O O Si O O O O O O Si Si O O O O O Si Si Si Si O Hf O O Hf O O O Hf Hf O O O Hf O Hf O Hf O O Hf O O O O Hf O O O O O Hf Hf O O Hf Hf O O Hf Hf O Hf O O Hf O O O O O O O O Hf O Hf O Hf O O O O O O Hf O O O Hf Hf Hf O O Mo O Mo O O O O Mo O Mo O O O O", "tags": "0011100001111100010101111001100101010111011010111111001101100000000000111122222221121211112122221211111121212222222221211112222111221212111121111111111111111111", "positions_angstrom": [[10.264, 2.8, 5.538], [2.263, 7.018, 7.082], [7.714, 2.707, 16.842], [6.624, 8.419, 12.187], [1.536, 6.217, 11.09], [3.798, 2.827, 8.327], [10.419, 5.594, 7.577], [8.931, 3.667, 6.046], [3.517, 6.931, 6.079], [4.21, 7.718, 17.35], [5.989, 0.792, 10.879], [3.558, 3.21, 9.896], [8.608, 4.748, 11.717], [4.063, 9.605, 10.536], [2.628, 7.058, 8.662], [5.298, 7.05, 7.903], [6.586, 6.3, 8.495], [8.775, 7.92, 18.529], [7.691, 7.498, 8.56], [9.052, 7.012, 10.719], [1.378, 5.684, 6.899], [1.116, 1.776, 11.566], [3.904, 8.457, 11.705], [9.018, 2.608, 10.001], [0.257, 0.705, 10.735], [4.754, 1.205, 6.386], [3.985, 2.627, 6.723], [6.539, 8.815, 10.597], [1.528, 1.273, 13.012], [5.816, 10.239, 8.356], [1.142, 0.468, 6.168], [5.12, 8.602, 12.756], [9.658, 3.0, 8.608], [3.97, 7.04, 10.921], [2.437, 2.69, 6.174], [5.332, 2.257, 13.203], [10.167, 6.987, 8.354], [7.825, 6.04, 11.189], [4.94, 3.076, 10.756], [4.265, 2.011, 15.575], [7.506, 3.908, 5.26], [0.915, 8.591, 10.635], [5.589, 10.01, 9.992], [3.308, 9.922, 7.478], [7.5, 2.514, 12.004], [5.055, 7.336, 6.316], [0.229, 9.834, 9.911], [9.082, 7.752, 9.268], [6.737, 5.691, 10.012], [10.401, 2.906, 12.155], [9.239, 9.345, 9.494], [5.927, 2.176, 11.705], [1.452, 8.335, 6.574], [1.031, 9.946, 8.574], [2.826, 6.285, 10.059], [2.283, 2.435, 10.617], [5.306, 8.948, 6.092], [3.225, 4.774, 9.805], [3.343, 7.232, 16.049], [5.923, 6.235, 5.45], [10.247, 4.506, 8.76], [1.723, 9.815, 7.153], [6.281, 4.722, 6.021], [6.855, 5.044, 7.511], [4.933, 3.802, 6.093], [8.547, 2.899, 7.429], [9.44, 5.187, 6.356], [0.447, 2.175, 8.023], [0.943, 2.064, 6.453], [4.836, 10.209, 7.05], [4.374, 3.028, 14.264], [8.873, 3.182, 11.503], [4.996, 6.295, 17.583], [1.144, 2.935, 14.23], [0.589, 6.373, 23.676], [0.584, 8.815, 23.738], [9.338, 2.427, 23.315], [2.334, 6.422, 21.718], [4.084, 6.372, 23.675], [2.336, 1.175, 21.734], [2.334, 7.668, 23.307], [3.559, 5.272, 16.278], [2.972, 3.326, 13.543], [9.335, 9.147, 21.925], [0.236, 9.307, 15.169], [5.837, 2.427, 23.316], [7.072, 6.867, 12.354], [5.829, 9.871, 19.275], [2.784, 0.317, 17.752], [2.209, 6.194, 19.606], [5.832, 6.426, 21.717], [1.131, 9.047, 17.495], [0.588, 5.009, 22.2], [2.335, 3.893, 21.918], [7.586, 8.815, 23.74], [0.586, 3.571, 23.734], [0.105, 6.471, 16.932], [9.335, 7.671, 23.308], [2.319, 4.98, 17.93], [0.522, 0.007, 20.025], [7.677, 5.399, 20.076], [0.816, 7.678, 19.729], [4.021, 10.058, 20.071], [9.516, 6.504, 19.641], [4.086, 10.261, 22.216], [3.218, 7.81, 18.668], [9.338, 6.423, 21.721], [1.9, 10.25, 16.061], [7.587, 10.263, 22.218], [5.837, 3.897, 21.921], [7.587, 1.129, 23.693], [2.336, 2.424, 23.316], [0.586, 10.261, 22.217], [9.339, 3.893, 21.916], [7.589, 5.009, 22.197], [0.589, 1.128, 23.692], [4.084, 8.813, 23.736], [9.327, 0.912, 19.467], [4.087, 1.127, 23.691], [9.042, 0.739, 14.485], [6.099, 7.958, 19.405], [0.518, 5.112, 19.968], [8.965, 5.0, 18.012], [5.837, 9.151, 21.928], [7.589, 3.572, 23.731], [5.836, 1.179, 21.734], [5.835, 7.669, 23.307], [3.674, 9.939, 15.292], [2.149, 9.587, 19.223], [1.009, 1.504, 15.65], [4.085, 5.009, 22.199], [2.335, 9.148, 21.925], [6.361, 0.196, 15.274], [9.337, 1.174, 21.735], [5.712, 0.871, 17.846], [7.584, 6.374, 23.671], [6.074, 4.21, 18.423], [9.494, 1.75, 16.344], [1.867, 4.394, 15.569], [4.034, 5.374, 20.12], [4.085, 3.57, 23.732], [0.428, 4.527, 17.09], [9.864, 8.296, 16.967], [5.816, 6.073, 19.565], [10.177, 8.947, 12.723], [9.294, 0.133, 17.571], [9.119, 9.508, 14.135], [0.35, 6.519, 13.458], [0.952, 7.564, 12.266], [10.198, 2.627, 18.025], [5.089, 9.074, 17.305], [2.58, 8.311, 12.709], [4.815, 4.408, 15.001], [5.001, 0.407, 16.225], [7.668, 10.392, 20.015], [7.731, 3.687, 18.331], [8.414, 8.474, 15.403], [7.633, 9.385, 12.984], [10.018, 3.561, 15.44], [8.051, 2.591, 19.669]]}, "structure_after_r2SCAN": {"cell_angstrom": [10.5, 10.5, 29.0], "elements": "O Si O Si O O Si Si O Si O Si O O O O Si O O O O Si Si O O O Si O O O O O Si O O O O Si O O O O Si O O Si Si Si O O O Si O O Si O O O O O O Si Si O O O O O Si Si Si Si O Hf O O Hf O O O Hf Hf O O O Hf O Hf O Hf O O Hf O O O O Hf O O O O O Hf Hf O O Hf Hf O O Hf Hf O Hf O O Hf O O O O O O O O Hf O Hf O Hf O O O O O O Hf O O O Hf Hf Hf O O Mo O Mo O O O O Mo O Mo O O O O", "tags": "0011100001111100010101111001100101010111011010111111001101100000000000111122222221121211112122221211111121212222222221211112222111221212111121111111111111111111", "positions_angstrom": [[10.264, 2.8, 5.538], [2.263, 7.018, 7.082], [7.684, 2.618, 16.797], [6.628, 8.402, 12.18], [1.534, 6.211, 11.098], [3.798, 2.827, 8.327], [10.419, 5.594, 7.577], [8.931, 3.667, 6.046], [3.517, 6.931, 6.079], [4.203, 7.643, 17.336], [5.98, 0.78, 10.867], [3.552, 3.209, 9.899], [8.574, 4.716, 11.719], [4.065, 9.588, 10.528], [2.628, 7.058, 8.662], [5.298, 7.05, 7.903], [6.586, 6.3, 8.495], [8.772, 7.828, 18.521], [7.691, 7.498, 8.56], [9.036, 6.969, 10.708], [1.378, 5.684, 6.899], [1.107, 1.757, 11.544], [3.907, 8.443, 11.703], [9.0, 2.604, 9.986], [0.251, 0.696, 10.703], [4.754, 1.205, 6.386], [3.985, 2.627, 6.723], [6.542, 8.802, 10.587], [1.501, 1.214, 12.976], [5.816, 10.239, 8.356], [1.142, 0.468, 6.168], [5.127, 8.593, 12.748], [9.658, 3.0, 8.608], [3.975, 7.031, 10.913], [2.437, 2.69, 6.174], [5.347, 2.216, 13.209], [10.167, 6.987, 8.354], [7.805, 6.013, 11.189], [4.927, 3.062, 10.766], [4.31, 1.973, 15.599], [7.506, 3.908, 5.26], [0.962, 8.566, 10.615], [5.588, 9.995, 9.991], [3.308, 9.922, 7.478], [7.498, 2.472, 11.993], [5.055, 7.336, 6.316], [0.245, 9.804, 9.919], [9.08, 7.736, 9.277], [6.725, 5.678, 10.003], [10.39, 2.881, 12.128], [9.252, 9.319, 9.516], [5.919, 2.153, 11.706], [1.452, 8.335, 6.574], [1.031, 9.946, 8.574], [2.814, 6.282, 10.067], [2.272, 2.433, 10.601], [5.306, 8.948, 6.092], [3.224, 4.773, 9.798], [3.318, 7.209, 16.023], [5.923, 6.235, 5.45], [10.247, 4.506, 8.76], [1.723, 9.815, 7.153], [6.281, 4.722, 6.021], [6.855, 5.044, 7.511], [4.933, 3.802, 6.093], [8.547, 2.899, 7.429], [9.44, 5.187, 6.356], [0.447, 2.175, 8.023], [0.943, 2.064, 6.453], [4.836, 10.209, 7.05], [4.38, 2.972, 14.274], [8.861, 3.156, 11.498], [4.965, 6.206, 17.54], [1.134, 2.849, 14.243], [0.556, 6.236, 23.644], [0.55, 8.677, 23.705], [9.305, 2.289, 23.283], [2.301, 6.285, 21.685], [4.051, 6.234, 23.642], [2.302, 1.037, 21.701], [2.301, 7.531, 23.274], [3.517, 5.244, 16.226], [2.969, 3.206, 13.555], [9.302, 9.01, 21.892], [0.246, 9.229, 15.1], [5.804, 2.289, 23.283], [7.05, 6.843, 12.346], [5.798, 9.749, 19.279], [2.754, 0.228, 17.755], [2.196, 6.081, 19.582], [5.799, 6.289, 21.684], [1.091, 8.954, 17.471], [0.555, 4.872, 22.167], [2.302, 3.755, 21.886], [7.553, 8.678, 23.707], [0.553, 3.434, 23.702], [0.058, 6.397, 16.874], [9.302, 7.533, 23.276], [2.294, 4.916, 17.874], [0.477, -0.114, 19.996], [7.655, 5.266, 20.034], [0.805, 7.565, 19.705], [3.985, 9.918, 20.047], [9.49, 6.387, 19.622], [4.052, 10.124, 22.183], [3.193, 7.71, 18.641], [9.305, 6.285, 21.688], [1.904, 10.166, 16.076], [7.554, 10.125, 22.186], [5.804, 3.76, 21.888], [7.554, 0.992, 23.66], [2.303, 2.287, 23.283], [0.552, 10.124, 22.184], [9.306, 3.755, 21.884], [7.556, 4.872, 22.165], [0.556, 0.99, 23.66], [4.051, 8.676, 23.704], [9.285, 0.806, 19.461], [4.054, 0.99, 23.659], [9.058, 0.702, 14.456], [6.064, 7.831, 19.369], [0.496, 4.998, 19.909], [8.952, 4.908, 17.986], [5.804, 9.014, 21.896], [7.556, 3.434, 23.698], [5.803, 1.041, 21.701], [5.802, 7.532, 23.274], [3.683, 9.911, 15.292], [2.107, 9.47, 19.22], [1.004, 1.412, 15.652], [4.052, 4.871, 22.166], [2.302, 9.01, 21.892], [6.38, 0.132, 15.282], [9.304, 1.036, 21.702], [5.698, 0.775, 17.866], [7.551, 6.237, 23.638], [6.056, 4.112, 18.366], [9.46, 1.677, 16.344], [1.833, 4.348, 15.522], [4.01, 5.25, 20.081], [4.052, 3.432, 23.699], [0.404, 4.461, 17.07], [9.816, 8.222, 16.949], [5.789, 5.945, 19.527], [10.153, 8.9, 12.655], [9.278, 0.04, 17.536], [9.133, 9.466, 14.14], [0.377, 6.51, 13.467], [0.954, 7.567, 12.277], [10.16, 2.549, 18.009], [5.078, 8.998, 17.294], [2.587, 8.32, 12.701], [4.792, 4.38, 14.966], [5.018, 0.348, 16.229], [7.653, 10.264, 19.983], [7.717, 3.588, 18.305], [8.385, 8.447, 15.392], [7.659, 9.346, 12.963], [10.002, 3.473, 15.421], [8.008, 2.478, 19.643]]}, "run_times": ["melt and quench of 2 cells with the learned potential PET-MAD, 64 runs (160 atoms): 2,015 to 5,347 s each on 4 vCPUs (AMD EPYC, Intel Xeon).", "r²SCAN relaxation, 128 runs (160 atoms): 120 to 696 s each on 16 vCPUs (AMD EPYC, Intel Xeon).", "HSE06 single point, 4 runs (160 atoms): 704 to 788 s each on 16 vCPUs (AMD EPYC, Intel Xeon)."]}